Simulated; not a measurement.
{"formula": "LaCoRh2B", "space_group": "P4/mmm", "property": "plasma frequency and Fermi velocity", "method": {"name": "r²SCAN", "program": "The DFT code and BoltzTraP2 26.3.1", "known_error": "In our tests on 28 metals, its plasma frequencies missed the measured ones by 13% in the median and were mostly too high, most of all in the magnets Fe and FeSn, at 1.7 and 2.6 times the measured."}, "notes": ["BoltzTraP2 interpolated the bands from 252 irreducible k-points. The sums over the Fermi surface are at 300 K, without spin–orbit coupling. The plasma frequency is Drude's, unscreened. All electrons are taken to have one mean free path λ, which isn't calculated. Correlations that make electrons heavier are left out.", "These are the figures of the magnetic order that is given, and can change much with that order.", "The remaining notes are on the crystal's structure and ground state.", "r²SCAN puts the magnetic metals Cr, Fe and Co too low in energy beside many of their compounds, so one that has been made can seem unstable, most of all where that element is among its competing phases.", "r²SCAN can give a metal moments that are too large, or that the real one lacks, and can choose the wrong order."], "caution": "The crystal's structure or ground state is in some doubt; see the notes after the results.", "structure": {"cell": {"a": 4.272, "c": 4.075}, "sites": [["La", "1a", 0, 0, 0], ["Co", "1c", 0.5, 0.5, 0], ["Rh", "2e", 0, 0.5, 0.5], ["B", "1d", 0.5, 0.5, 0.5]], "relaxed_in": "r²SCAN", "starting_structure": "a calculated one from the Alexandria database"}, "values": {"plasma_frequency_eV": 3.52, "rms_fermi_velocity_1e5_m_per_s": 5.04, "resistivity_times_mean_free_path_1e-16_ohm_m2": 22.2, "lowest_plasma_frequency_eV": 3.42, "highest_plasma_frequency_eV": 3.71, "resistivity_times_mean_free_path_along_best_axis_1e-16_ohm_m2": 16.4, "resistivity_times_mean_free_path_along_worst_axis_1e-16_ohm_m2": 26.9, "spin_polarisation_of_current_percent": -31}, "ground_state": {"method": "r²SCAN", "program": "dft", "energy_above_hull_meV_per_atom": 118, "magnetic_order": "ferromagnetic", "kind_of_order_is_decided_in_this_method": false}, "notes_on_the_results": {"notes": ["The plasma frequency is 3.42 eV in the ab plane and 3.71 along c, with a root mean square of 3.52.", "The resistivity times λ is 26.9 × 10⁻¹⁶ Ω m² in the ab plane and 16.4 along c, with a harmonic mean of 22.2.", "The mean plasma frequency is 2.07 eV for the majority spin and 2.85 eV for the minority spin, which add in squares. In these sums the two spins have 0.04 and 0.24 states per eV and atom, with root-mean-square velocities of 7.76 and 4.40 × 10⁵ m/s. With one relaxation time, the current's spin polarisation is 31%, in favour of the minority spin.", "The remaining notes are on the crystal's structure and ground state.", "The magnetic order is undecided, since the lowest states are too close to rank with confidence."]}, "run_times": {"this_property": ["r²SCAN single point with band energies (5 atoms, 1,152 k-points, bands at 105 k-points, spin-polarised): 39 s on 4 vCPUs (Intel Xeon).", "r²SCAN single point with band energies, 2 runs (5 atoms, 1,152 k-points, spin-polarised): 8 s (bands at 252 k-points) and 11 s (bands at 320 k-points) on 16 vCPUs (AMD EPYC).", "BoltzTraP2, band interpolation and Boltzmann transport, 2 runs (5 atoms, 8 bands): 10 s (252 irreducible k-points) and 13 s (105 irreducible k-points) on 4 vCPUs (AMD EPYC).", "Together these used 9.2 vCPU-minutes."]}}